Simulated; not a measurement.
{"formula": "Ba7Sc7F34", "space_group": "C2/m", "property": "electric field gradients and quadrupole couplings", "method": {"name": "r²SCAN", "program": "dft", "known_error": "In our tests on 74 crystals, none a known magnet or with a U, 83 quadrupole couplings lay typically 10% from the measured ones, but small ones can be far off, and in four salts with nearly degenerate d orbitals Fe's Mössbauer splittings were mostly 1.6 to 3 times too large."}, "notes": ["The gradients are for atoms at rest. Vzz is the tensor's principal value of largest size. A coupling is the size of eQVzz/h, for the isotope's tabulated quadrupole moment Q (Stone, IAEA, INDC(NDS)-0833, 2021). A site's number counts its element's sites in the structure's order.", "The gradients are those of the magnetic state, whose order, uneven filling of the orbitals or slight distortion can give a site a gradient or an asymmetry that the structure's symmetry forbids. Where it makes a site's atoms differ, the largest is given. An NQR line leaves out the hyperfine field of that order, which would split it.", "The remaining notes are on the crystal's structure and ground state.", "r²SCAN can choose the wrong magnetic order, or give one to a crystal that really has none."], "caution": "Some of these results are doubtful; see the notes after them.", "structure": {"cell": {"a": 17.226, "b": 11.656, "c": 7.916, "beta": 102.68}, "sites": [["Ba", "2a", 0, 0, 0], ["Ba", "4i", 0.2612, 0, 0.1241], ["Ba", "8j", 0.145, 0.302, 0.2896], ["Sc", "2d", 0, 0.5, 0.5], ["Sc", "4i", 0.1728, 0, 0.5332], ["Sc", "8j", 0.1073, 0.2429, 0.7961], ["F", "4i", 0.1158, 0, 0.2866], ["F", "4i", 0.2539, 0, 0.7625], ["F", "4i", 0.431, 0, 0.6818], ["F", "8j", 0.0059, 0.2053, 0.1993], ["F", "8j", 0.0806, 0.3646, 0.6061], ["F", "8j", 0.1051, 0.1255, 0.6012], ["F", "8j", 0.1225, 0.371, 0.968], ["F", "8j", 0.1333, 0.1268, 0.9914], ["F", "8j", 0.2235, 0.2628, 0.8048], ["F", "8j", 0.2406, 0.1211, 0.455]], "relaxed_in": "r²SCAN", "starting_structure": "a guess, made by putting other elements into another crystal's structure, and relaxing or resizing it with learned potentials"}, "values": {"sites": {"Ba1": {"Vzz_1e21_V_per_m2": 14.1, "asymmetry": 0.79, "isotope": "137Ba", "quadrupole_coupling_size_MHz": 80.7, "highest_NQR_line_MHz": 44.4}, "Ba2": {"Vzz_1e21_V_per_m2": 9.34, "asymmetry": 0.11, "isotope": "137Ba", "quadrupole_coupling_size_MHz": 53.3, "highest_NQR_line_MHz": 26.7}, "Ba3": {"Vzz_1e21_V_per_m2": -8.63, "asymmetry": 0.44, "isotope": "137Ba", "quadrupole_coupling_size_MHz": 49.3, "highest_NQR_line_MHz": 25.4}, "Sc1": {"Vzz_1e21_V_per_m2": -0.73, "asymmetry": 0.8, "Vzz_axis": "at 29° to its shortest bond (to F)", "isotope": "45Sc", "quadrupole_coupling_size_MHz": 3.89, "highest_NQR_line_MHz": 0.778}, "Sc2": {"Vzz_1e21_V_per_m2": -0.57, "asymmetry": 0.93, "Vzz_axis": "towards a neighbouring F", "isotope": "45Sc", "quadrupole_coupling_size_MHz": 3.02, "highest_NQR_line_MHz": 0.587}, "Sc3": {"Vzz_1e21_V_per_m2": -1.87, "asymmetry": 0.65, "Vzz_axis": "at 26° to its shortest bond (to F)", "isotope": "45Sc", "quadrupole_coupling_size_MHz": 9.93, "highest_NQR_line_MHz": 2.03}, "F1": {"Vzz_1e21_V_per_m2": 2.37, "asymmetry": 0.17}, "F2": {"Vzz_1e21_V_per_m2": 1.8, "asymmetry": 0.26}, "F3": {"Vzz_1e21_V_per_m2": -2.05, "asymmetry": 0.68}, "F4": {"Vzz_1e21_V_per_m2": -2.09, "asymmetry": 0.87}, "F5": {"Vzz_1e21_V_per_m2": 3.2, "asymmetry": 0.39}, "F6": {"Vzz_1e21_V_per_m2": 3.57, "asymmetry": 0.43}, "F7": {"Vzz_1e21_V_per_m2": -2.17, "asymmetry": 0.72}, "F8": {"Vzz_1e21_V_per_m2": 1.88, "asymmetry": 0.74}, "F9": {"Vzz_1e21_V_per_m2": -2.83, "asymmetry": 0.9}, "F10": {"Vzz_1e21_V_per_m2": 1.13, "asymmetry": 0.7}}}, "ground_state": {"method": "r²SCAN", "program": "dft", "energy_above_hull_meV_per_atom": 40, "magnetic_order": "ferromagnetic", "kind_of_order_is_decided_in_this_method": false}, "notes_on_the_results": {"notes": ["Where the asymmetry is near 1, Vzz's sign and axis say little.", "The remaining notes are on the crystal's structure and ground state.", "The magnetic order is undecided, since the lowest states are too close to rank with confidence. The spins lie 7.9 Å or more apart and hardly couple, so they would be paramagnetic at all but the lowest temperatures.", "Without a U, the gap in r²SCAN of a compound with moments on an open d shell can be several times too narrow."]}, "run_times": {"this_property": ["r²SCAN single point with electric field gradients (48 atoms, 64 k-points, spin-polarised): 2.5 min on 16 vCPUs (AMD EPYC)."]}}